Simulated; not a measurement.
{"formula": "CoS2", "space_group": "Pnnm", "property": "orbital make-up of the electronic states", "method": {"name": "r²SCAN, with Löwdin's projections of the states", "program": "our DFT code", "known_error": "In our tests on 61 crystals, our DFT code and VASP agreed within 0.05 eV on a centre and 1 point on a share nine times in ten, but another choice of orbitals often changes a share by 10 to 60% of itself, and typically moves a centre by 0.1 eV, or by 0.3 for an early metal's d and 0.7 for a metal's p."}, "notes": ["Our DFT code projects the states on free atoms' orbitals, made orthogonal by Löwdin's method, and our own script averages over energy, so counts and shares are approximate.", "A shell's centre is the mean energy of the middle 80% of its filled states, over all its element's atoms, and its marks are the means around their 10% and 90% points. Its count includes its share of the bonds, so a formally empty shell has one too.", "Energies are from the Fermi level, and states are counted down to −12 eV, or −17 for S 3p. A shell may have gaps between its marks, so its centre is a mean and needn't be a level. Weight in a distant band can pull a mark far out, and the centre too.", "Densities of states are of both spins, and are converged to about 5%, except beside narrow peaks and in dips. Those at the Fermi level are averaged over about 0.1 eV, so beside a steep edge they take in its tail.", "The rest of the states lies in shells that aren't named, such as most elements' outer s, or in no orbital, as between the atoms. Most metals' empty p shells aren't projected on, so their neighbours' counts and shares take in part of that weight.", "The remaining notes are on the crystal's structure and ground state.", "Without a U, r²SCAN can turn an insulating sulfide or selenide with moments into a metal, as r²SCAN did GaV₄S₈ in our tests, though most such metals had no gap in HSE06 either.", "r²SCAN can give a metal moments that are too large, or that the real one lacks, and can choose the wrong order."], "values": {"filled_shells": {"Co 3d": {"electrons_per_atom": 7.7, "centre_eV": -2.18, "lower_mark_eV": -4.9, "upper_mark_eV": -1.0}, "S 3p": {"electrons_per_atom": 4.3, "centre_eV": -5.23, "lower_mark_eV": -8.5, "upper_mark_eV": -2.2}}, "states_at_the_fermi_level_per_eV_per_atom": 0.33, "mean_states_per_eV_per_atom_in_ranges_from_the_fermi_level": {"−1.5 to 0 eV": 0.61, "−0.3 to 0 eV": 0.3, "0 to 0.3 eV": 0.32, "0 to 1.5 eV": 0.35}, "shares_at_the_fermi_level_percent": {"Co 3d": 49, "S 3p": 45, "the rest": 6}, "states_at_the_fermi_level_per_eV_per_atom_of_its_element": {"Co 3d": 0.48, "S 3p": 0.22}}, "structure": {"cell": {"a": 4.521, "b": 5.491, "c": 3.478}, "sites": [["Co", "2a", 0, 0, 0], ["S", "4g", 0.1882, 0.3852, 0]], "relaxed_in": "r²SCAN", "starting_structure": "a calculated one from the Alexandria database"}, "ground_state": {"method": "r²SCAN", "program": "our DFT code", "energy_above_hull_meV_per_atom": 0, "magnetic_order": "ferromagnetic"}, "notes_on_the_results": {"notes": ["Within 1.5 eV of the Fermi level the density of states, per eV and atom and averaged over about 0.1 eV, is highest (1.66) at the lower end of that range. Within 1.5 eV of the Fermi level it is lowest (0.17) at +1.00 eV."]}, "run_times": {"this_property": ["Our DFT code, r²SCAN single point with density of states (6 atoms, 560 k-points, 3,420-point k-mesh for the density of states, spin-polarised): 32 s on 16 vCPUs (AMD EPYC)."]}}